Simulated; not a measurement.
{"formula": "Mg2Sn", "space_group": "Fm-3m", "property": "relaxed structure and formation energy", "method": {"name": "r²SCAN", "program": "dft", "known_error": "On alloys and other crystals with few anions or none in our tests, it missed measured formation enthalpies by 0.05 eV per atom and volumes by 1.5% on average."}, "notes": ["A learned potential took the relaxation's first steps, and DFT finished it. No distortion of lower symmetry was looked for, except any that an order of spins or orbitals brings, so the crystal may be unstable against one.", "The values with spin–orbit coupling rest on a further run, with no atom moved. All the others leave it out.", "The hull is built from a list of measured and predicted phases of these elements, in the same method. Most of those were relaxed by a learned potential and then loosely by DFT, which in a few left the potential's cell as it was.", "The formation energy is relative to hcp Mg and grey Sn.", "With spin–orbit coupling a gap in r²SCAN is usually too narrow, so it needn't be nearer the real one than the gap without."], "caution": "Some of these results are doubtful; see the notes after them.", "values": {"formation_energy_eV_per_atom": -0.26, "energy_above_hull_meV_per_atom": 0, "cohesive_energy_eV_per_atom": 2.49, "band_gap_eV": 0.2, "gap_is_direct": false, "least_direct_gap_eV": 2.01, "density_g_per_cm3": 3.6, "volume_Å3_per_atom": 25.75, "magnetic_order": "none", "formation_energy_with_spin_orbit_eV_per_atom": -0.262, "band_gap_with_spin_orbit_eV": 0.0, "dimensions_of_bonding": 3, "is_polar": false, "nearest_neighbours_Å": {"Mg–Sn": 2.93}, "neighbours": {"Mg": "4 Sn at 2.93 Å and 6 Mg at 3.38 Å", "Sn": "8 Mg at 2.93 Å [cube]"}, "lowest_mixture_of_other_formulas": [{"formula": "Mg9Sn5", "space_group": "R-3", "share_of_atoms": 0.933, "formation_energy_eV_per_atom": -0.209, "structure_is_from": "the Materials Project"}, {"formula": "Mg", "share_of_atoms": 0.067}], "energy_above_that_mixture_meV_per_atom": -65}, "measured": ["Measured at an unlisted temperature: a = 6.759 Å (Brauer and Tiesler, Zeitschrift für anorganische und allgemeine Chemie 262, 319, 1950; COD 1537878). The relaxed volume is 0.1% larger.", "The measured enthalpy of formation is −0.26 eV per atom, taken here to be of the form with space group Fm-3m (quoted by Li et al., International Journal of Heat and Technology, 2016).", "The measured band gap is 0.35 eV, an indirect gap, extrapolated to 0 K, taken here to be of the form with space group Fm-3m (quoted by Zaitsev et al., Thermoelectrics for Power Generation - A Look at Trends in the Technology, 2016).", "The measured slope of the gap with temperature is −0.32 meV/K (quoted by Zaitsev et al., Thermoelectrics for Power Generation - A Look at Trends in the Technology, 2016).", "The measured bulk modulus is 41.3 GPa (quoted by Jin et al., RSC Advances, 2016).", "The measured isotropic shear modulus is 34.2 GPa (quoted by Jin et al., RSC Advances, 2016).", "The measured Debye temperature is 340 K (quoted by Chernatynskiy and Phillpot, Physical Review B, 2015).", "The measured melting point is 1044 K (quoted by Seko et al., arXiv:1310.1546, 2013).", "The measured highest Raman-active phonon that isn't an LO mode is 221 cm⁻¹, at room temperature, by Raman scattering, on a polycrystal (Yasseri et al., Physica Status Solidi (RRL) – Rapid Research Letters, 2020).", "The measured electronic permittivity is 16.4, from the near-infrared refractive index (quoted by Geick, MIT Research Laboratory of Electronics Quarterly Progress Report No. 79, 1965).", "The measured electron mobility is 370 cm²/(V s), at room temperature, by electrical measurements (quoted by Geick, MIT Research Laboratory of Electronics Quarterly Progress Report No. 79, 1965).", "The measured hole mobility is 300 cm²/(V s), at room temperature, by electrical measurements (quoted by Geick, MIT Research Laboratory of Electronics Quarterly Progress Report No. 79, 1965).", "The measured isomer shift of its Sn atoms is 1.847 mm/s, against BaSnO₃, at room temperature, by Mössbauer spectroscopy, on a powder (Nacimiento et al., Nanomaterials, 2018).", "The measured elastic constants are C₁₁ = 82.4 GPa, C₁₂ = 20.8 GPa and C₄₄ = 36.6 GPa (quoted by Jin et al., RSC Advances, 2016).", "A measured enthalpy of formation is usually for about 298 K, and from the elements in their standard states. It includes zero-point motion and the heat that the compound and its elements take up from 0 K, which a calculated formation energy leaves out.", "A measured gap includes the effects of vibrations and of spin–orbit coupling, which usually narrow it, and an optical one is lower again by the exciton's binding. Where the gap is indirect, a value that isn't said to be direct or indirect may be the lowest direct gap.", "Measured: band gap 0.36 eV (antifluorite, 0 K).", "Measured: density 3.53 g/cm³ (antifluorite).", "Measured: density 3.53 g/cm³ (298 K).", "Measured: density 3.57 g/cm³ (antifluorite).", "Measured: formation enthalpy -18.3 kcal/mol (298 K).", "Measured: formation enthalpy -76.57 kJ/mol.", "Measured: formation enthalpy -76.57 kJ/mol (antifluorite, 300 K).", "Measured: smallest direct gap 1.2 eV.", "Measured: volume 25.80 Å³/atom (diffraction)."], "structure": {"cell": {"a": 6.761}, "sites": [["Mg", "8c", 0.25, 0.25, 0.25], ["Sn", "4a", 0, 0, 0]], "relaxed_in": "r²SCAN", "before_relaxation": {"source": "a measured one from the Crystallography Open Database", "space_group": "Fm-3m", "cell": {"a": 6.759}, "sites": [["Mg", "8c", 0.25, 0.25, 0.25], ["Sn", "4a", 0, 0, 0]]}}, "notes_on_the_results": {"notes": ["With a gap as narrow as this crystal's, r²SCAN can put the wrong valley lowest, as it does in Ge.", "Another structure of this formula, one built by analogy with a form of Ca₂Sn, in space group Pnma, lies 76 meV per atom above the crystal.", "The relaxed crystal is itself among the listed phases, one from the Materials Project, and the Materials Project or the COD lists a sample in its space group.", "No moments survive from a start with parallel spins.", "The band gap is indirect, from Γ to X. The least direct gap lies at L.", "With spin–orbit coupling any gap is at most 0.05 eV.", "In r²SCAN, a gap as narrow as this crystal's is often half the real one, or less."]}, "run_times": {"relaxation_and_ground_state": ["r²SCAN single point, 5 runs (3 atoms): from 1 s (6×6×6 k-mesh, light settings) to 2 s (6×6×6 k-mesh, spin-polarised, light settings) on 4 vCPUs (Intel Xeon), summing to 8 s.", "r²SCAN relaxation (3 atoms, 6×6×6 k-mesh, 3 steps): 3 s on 4 vCPUs (Intel Xeon).", "r²SCAN single point with band energies, 4 runs (3 atoms, 7×7×7 k-mesh): from 2 s (bands at 68 k-points) to 3 s (bands at 4 k-points) on 4 vCPUs (Intel Xeon), summing to 9 s.", "r²SCAN+SOC single point with band energies (3 atoms, 6×6×6 k-mesh, bands at 9 k-points): 5 s on 4 vCPUs (Intel Xeon).", "Together these used 1.7 vCPU-minutes."]}}